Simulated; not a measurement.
{"material": "amorphous Hf₅₀Zr₂₇Al₁₃Nb₁₀ oxide", "family": "amorphous high-κ oxides", "design": {"base": "Hf", "second": "Al", "second_percent": 13, "third": "Nb", "third_percent": 10, "fourth": "Zr", "fourth_percent": 27, "nitrogen": 0}, "nominal_atomic_percent": {"Al": 4.36, "Hf": 16.75, "Nb": 3.35, "O": 66.5, "Zr": 9.05}, "method": "One cell of this glass, which learned potentials quenched from the melt and DFT then relaxed. One cell's values scatter about the glass's. Springs kept the hot anions from pairing. So fast a quench leaves more disorder than a real glass has, and the composition may really crystallise or unmix. VASP then calculated the cells in r²SCAN+rVV10 at one k-point, without spin. A cell counts as relaxed if no force is over 0.15 eV/Å. A learned potential proposes how the ions follow a strain or a field, and directions in which it slides are pinned. That can leave one cell's modulus a fifth too high. The moduli are Voigt's averages, an upper bound. Neighbours are counted within 1.32 times the cation's usual distance to its three nearest anions, and their means are over the cations. The mean bond length averages each kind of bond's median. The formation energy is from the elements' crystals and molecules, whose runs had their own cutoff and k-meshes, with no correction. The electrons' responses are plain r²SCAN's. The spectrum is of independent electrons on a finer mesh, with the empty bands raised by HSE06's shift. Tauc's line is fitted where α is 30,000 to 200,000 per cm, and no gap is given where it ends well below the cells' lowest transitions. The index is at 633 nm, from ε∞ in a finite field, with that spectrum's dispersion.", "check_against_measurements": {"summary": "Against measurements on dense films and bulk glasses of oxides and oxynitrides, this method's mean error, and its root-mean-square error in a change, were: density 1% low and 5% (45 cases); Young's modulus 18% low and 21% (29 cases); index 1% high and 3% (34 cases); dielectric constant κ 3% low and 37% (76 cases); Tauc gap 13% low and 23% (31 cases, and 1 with no value). Over amorphous materials of all sorts, they were 1% high and 2% for 50 bond lengths, and 1% high and 13% for 53 coordination numbers. No formation energy or thermal conductivity was compared.", "properties": {"density": {"bar": "met", "least_change_taken_as_resolved": "12%"}, "Young's modulus": {"bar": "missed, with an error in a change of 21% (23% among films), against a bar of 11% and 64% for predicting no change", "least_change_taken_as_resolved": "26%"}, "refractive index": {"bar": "missed, with an error in a change of 4.1% among films, against a bar of 3.5% and 19% for predicting no change", "least_change_taken_as_resolved": "7%"}, "dielectric constant κ": {"bar": "missed, with an error in a change of 37% (45% among films), against a bar of 15% and 90% for predicting no change", "least_change_taken_as_resolved": "57%"}, "Tauc gap": {"bar": "missed, with an error in a change of 23%, against a bar of 9% and 39% for predicting no change", "least_change_taken_as_resolved": "26%"}, "mean bond length": {"bar": "missed, with an error in a change of 2.7% among films, against a bar of 2% and 22% for predicting no change", "least_change_taken_as_resolved": "4%"}, "mean coordination number": {"bar": "missed, with an error in a change of 13% (15% among films), against a bar of 10% and 69% for predicting no change", "least_change_taken_as_resolved": "17%"}}}, "atoms_in_the_cell": {"Al": 5, "Hf": 17, "Nb": 3, "O": 67, "Zr": 9}, "density_g_per_cm3": 7.124, "youngs_modulus_gpa": 129.426, "mean_coordination": 6.059, "mean_bond_length_angstrom": 2.064, "formation_energy_ev_per_atom": -3.545, "static_dielectric_constant": 17.766, "refractive_index": 2.081, "tauc_gap_ev": 4.401, "bulk_modulus_gpa": 128.691, "shear_modulus_gpa": 48.569, "electronic_dielectric_constant": 4.194, "hse06_gap_between_levels_at_gamma_ev": 4.273, "failures": [], "structure_from_the_learned_potential": {"cubic_cell_side_angstrom": 10.784, "positions_angstrom": {"Al": [[5.804, 0.002, 8.638], [0.098, 1.517, 0.913], [10.611, 6.452, 3.36], [5.619, 9.739, 1.979], [1.357, 4.05, 2.721]], "Hf": [[1.088, 3.143, 8.744], [8.394, 9.669, 10.365], [8.592, 5.665, 8.511], [2.903, 7.108, 1.433], [7.813, 9.739, 4.639], [0.347, 8.954, 1.096], [4.721, 6.7, 4.747], [3.099, 0.626, 9.756], [2.539, 0.195, 2.374], [6.644, 4.487, 6.601], [6.226, 2.912, 9.514], [9.474, 4.134, 0.879], [5.754, 2.425, 4.442], [1.458, 5.142, 6.128], [8.014, 1.338, 1.789], [10.556, 0.275, 4.258], [3.419, 3.159, 1.004]], "Nb": [[5.364, 8.124, 10.152], [7.674, 7.274, 2.106], [0.647, 6.417, 9.149]], "O": [[7.235, 2.859, 3.023], [6.912, 8.883, 2.871], [4.661, 9.938, 9.83], [6.803, 9.229, 9.012], [2.14, 3.404, 6.937], [6.985, 2.536, 6.145], [2.216, 5.256, 8.964], [5.615, 4.464, 4.862], [4.705, 3.158, 2.667], [3.589, 8.37, 5.48], [7.926, 5.491, 1.207], [8.276, 8.479, 6.303], [10.024, 9.143, 4.558], [1.395, 7.293, 10.605], [1.341, 7.154, 7.388], [5.186, 3.928, 0.219], [3.483, 6.76, 3.237], [3.697, 1.074, 0.911], [7.598, 3.047, 0.456], [0.201, 6.505, 5.091], [6.351, 0.387, 4.431], [3.246, 10.629, 6.69], [0.326, 1.76, 5.438], [9.963, 5.556, 10.16], [6.731, 10.728, 0.984], [2.377, 9.206, 1.444], [5.257, 4.188, 8.164], [8.291, 5.551, 6.564], [0.643, 9.615, 6.902], [4.21, 6.572, 10.355], [6.006, 8.425, 5.092], [5.825, 10.165, 6.95], [2.467, 4.899, 1.546], [8.74, 0.194, 3.228], [9.039, 10.396, 8.396], [3.321, 5.836, 6.277], [4.413, 7.894, 8.208], [4.059, 1.623, 5.08], [6.87, 6.653, 8.809], [10.243, 1.898, 8.235], [9.263, 0.584, 0.326], [6.134, 6.218, 2.861], [1.634, 4.274, 4.394], [9.152, 8.575, 1.351], [4.339, 10.265, 3.069], [2.185, 9.651, 9.049], [10.368, 9.14, 10.029], [8.849, 0.373, 5.751], [0.03, 4.784, 7.826], [2.697, 2.779, 9.969], [0.86, 7.388, 2.314], [4.74, 8.391, 1.171], [7.084, 7.993, 0.276], [0.045, 3.078, 10.601], [5.651, 6.339, 6.617], [1.142, 0.564, 10.601], [1.813, 1.254, 8.132], [9.817, 7.272, 8.232], [1.707, 2.374, 2.085], [9.769, 2.43, 2.014], [10.589, 4.901, 2.432], [1.93, 0.127, 4.303], [4.788, 1.502, 8.926], [8.912, 6.891, 3.391], [0.398, 0.007, 2.192], [7.165, 1.155, 8.942], [7.784, 3.742, 8.463]], "Zr": [[4.097, 5.808, 8.245], [10.284, 8.043, 6.289], [0.243, 10.655, 8.724], [2.201, 1.555, 6.035], [6.517, 8.13, 7.181], [4.582, 10.209, 5.182], [6.29, 4.307, 1.949], [2.641, 8.816, 7.287], [8.514, 1.422, 7.401]]}}, "structure_relaxed_by_dft": {"cubic_cell_side_angstrom": 10.758, "positions_angstrom": {"Al": [[5.809, 10.756, 8.594], [0.105, 1.508, 0.918], [10.579, 6.453, 3.361], [5.601, 9.724, 1.938], [1.361, 4.033, 2.731]], "Hf": [[1.095, 3.139, 8.743], [8.385, 9.668, 10.321], [8.488, 5.71, 8.61], [2.899, 7.094, 1.422], [7.786, 9.702, 4.602], [0.357, 8.935, 1.087], [4.716, 6.645, 4.719], [3.111, 0.612, 9.732], [2.528, 0.201, 2.358], [6.646, 4.484, 6.591], [6.214, 2.895, 9.49], [9.462, 4.117, 0.902], [5.76, 2.411, 4.435], [1.444, 5.132, 6.13], [7.999, 1.332, 1.789], [10.533, 0.251, 4.263], [3.421, 3.152, 1.003]], "Nb": [[5.363, 8.079, 10.098], [7.654, 7.269, 2.075], [0.627, 6.393, 9.122]], "O": [[7.23, 2.851, 3.022], [6.889, 8.878, 2.835], [4.677, 9.905, 9.795], [6.804, 9.201, 8.95], [2.13, 3.404, 6.94], [7.006, 2.54, 6.125], [2.209, 5.247, 8.932], [5.611, 4.465, 4.848], [4.705, 3.143, 2.662], [3.568, 8.343, 5.442], [7.908, 5.489, 1.173], [8.238, 8.492, 6.286], [10.004, 9.09, 4.545], [1.378, 7.258, 10.593], [1.288, 7.136, 7.365], [5.174, 3.925, 0.205], [3.471, 6.73, 3.228], [3.714, 1.07, 0.913], [7.578, 3.037, 0.46], [0.168, 6.471, 5.096], [6.34, 0.393, 4.395], [3.231, 10.593, 6.67], [0.313, 1.74, 5.463], [9.922, 5.535, 10.162], [6.72, 10.714, 0.952], [2.388, 9.183, 1.426], [5.242, 4.126, 8.105], [8.23, 5.668, 6.651], [0.627, 9.595, 6.87], [4.179, 6.546, 10.326], [5.984, 8.386, 5.054], [5.81, 10.144, 6.902], [2.46, 4.879, 1.547], [8.731, 0.174, 3.209], [9.03, 10.369, 8.353], [3.299, 5.835, 6.275], [4.392, 7.882, 8.176], [4.058, 1.616, 5.064], [6.69, 6.627, 8.868], [10.229, 1.903, 8.232], [9.26, 0.598, 0.319], [6.118, 6.201, 2.846], [1.651, 4.243, 4.402], [9.139, 8.555, 1.337], [4.333, 10.241, 3.04], [2.19, 9.622, 9.015], [10.356, 9.135, 9.995], [8.832, 0.358, 5.71], [0.024, 4.782, 7.835], [2.71, 2.77, 9.944], [0.872, 7.381, 2.326], [4.751, 8.342, 1.159], [7.097, 7.995, 0.251], [0.065, 3.072, 10.599], [5.622, 6.31, 6.606], [1.162, 0.551, 10.596], [1.824, 1.257, 8.123], [9.742, 7.27, 8.271], [1.71, 2.358, 2.086], [9.754, 2.415, 2.03], [10.568, 4.894, 2.448], [1.937, 0.136, 4.293], [4.788, 1.489, 8.894], [8.879, 6.89, 3.376], [0.401, 0.001, 2.191], [7.167, 1.15, 8.91], [7.756, 3.781, 8.468]], "Zr": [[4.117, 5.777, 8.238], [10.217, 8.013, 6.293], [0.265, 10.632, 8.698], [2.205, 1.567, 6.026], [6.477, 8.113, 7.131], [4.547, 10.18, 5.139], [6.277, 4.295, 1.938], [2.627, 8.774, 7.242], [8.525, 1.409, 7.363]]}}, "run_times": ["melt and quench on the learned potential PET-MAD-S 1.6 (with VASP's single points, to correct its pressure), 6 runs (99 to 102 atoms): 5,184 to 6,758 s each on 4 vCPUs (AMD EPYC, Intel Xeon).", "r²SCAN+rVV10 relaxation in VASP, 6 runs (99 to 102 atoms): 415 to 1,597 s each on 16 vCPUs (AMD EPYC, Intel Xeon).", "r²SCAN response to a field in VASP, 4 runs (101 to 102 atoms): 1,409 to 2,681 s each on 16 vCPUs (AMD EPYC, Intel Xeon).", "r²SCAN+rVV10 force constants in VASP, 4 runs (101 to 102 atoms): 497 to 867 s each on 16 vCPUs (AMD EPYC).", "r²SCAN+rVV10 elastic constants in VASP, 6 runs (99 to 102 atoms): 1,110 to 1,604 s each on 16 vCPUs (AMD EPYC).", "HSE06 levels in VASP, 4 runs (101 to 102 atoms): 192 to 294 s each on 16 vCPUs (AMD EPYC, Intel Xeon).", "r²SCAN optical spectrum in VASP, 4 runs (101 to 102 atoms): 712 to 1,448 s each on 16 vCPUs (AMD EPYC, Intel Xeon)."]}